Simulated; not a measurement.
{"formula": "ZrNiH3", "space_group": "Cmcm", "property": "plasma frequency and Fermi velocity", "method": {"name": "r²SCAN", "program": "The DFT code and BoltzTraP2 26.3.1", "known_error": "In our tests on 28 metals, its plasma frequencies missed the measured ones by 13% in the median and were mostly too high, most of all in the magnets Fe and FeSn, at 1.7 and 2.6 times the measured."}, "notes": ["BoltzTraP2 interpolated the bands from 430 irreducible k-points. The sums over the Fermi surface are at 300 K, without spin–orbit coupling. The plasma frequency is Drude's, unscreened. All electrons are taken to have one mean free path λ, which isn't calculated. Correlations that make electrons heavier are left out."], "structure": {"cell": {"a": 3.503, "b": 10.458, "c": 4.3}, "sites": [["Zr", "4c", 0, 0.1386, 0.25], ["Ni", "4c", 0, 0.4306, 0.25], ["H", "4c", 0, 0.9308, 0.25], ["H", "8f", 0, 0.3133, 0.501]], "relaxed_in": "r²SCAN", "starting_structure": "a calculated one from the Materials Project"}, "values": {"plasma_frequency_eV": 3.97, "rms_fermi_velocity_1e5_m_per_s": 4.38, "resistivity_times_mean_free_path_1e-16_ohm_m2": 14.4, "lowest_plasma_frequency_eV": 3.45, "highest_plasma_frequency_eV": 4.38, "resistivity_times_mean_free_path_along_best_axis_1e-16_ohm_m2": 11.8, "resistivity_times_mean_free_path_along_worst_axis_1e-16_ohm_m2": 18.0}, "ground_state": {"method": "r²SCAN", "program": "dft", "energy_above_hull_meV_per_atom": 0, "magnetic_order": "none"}, "notes_on_the_results": {"notes": ["The plasma frequency is 4.38 eV along a, 4.01 along c and 3.45 along b, with a root mean square of 3.97.", "The resistivity times λ is 11.8 × 10⁻¹⁶ Ω m² along a, 14.8 along c and 18.0 along b, with a harmonic mean of 14.4."]}, "run_times": {"this_property": ["r²SCAN single point with band energies (10 atoms, 540 k-points, bands at 168 k-points): 10 s on 4 vCPUs (AMD EPYC).", "r²SCAN single point with band energies, 2 runs (10 atoms, 540 k-points): 7 s (bands at 430 k-points) and 7 s (bands at 320 k-points) on 16 vCPUs (AMD EPYC).", "BoltzTraP2, band interpolation and Boltzmann transport, 2 runs (10 atoms, 4 bands): 5 s (168 irreducible k-points) and 7 s (430 irreducible k-points) on 4 vCPUs (AMD EPYC).", "Together these used 5.2 vCPU-minutes."]}}